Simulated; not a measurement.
{"material": "amorphous Y₀.₉Zn₀.₁O₁.₄₅ on GaN", "family": "amorphous insulators on GaN and silicon carbide", "design": {"channel": "GaN", "host": "Y", "guest": "Zn", "share": 0.1, "nitrogen": 0}, "what": "one periodic stack of amorphous Y₀.₉Zn₀.₁O₁.₄₅ and GaN(0001), with two interfaces", "formula": "Ga120Y38Zn4H18N120O70", "method": "Quenched from the melt with the learned potential PET-MAD, and partly relaxed in r²SCAN with the channel's inner planes held. The barriers use this stack's line-up, HSE06 edges for the channel, and dielectric-dependent PBE0 edges for the vibrating glass. The channel is two mirrored halves, whose backs are capped with hydrogen and face each other across a gap.", "check_against_measurements": {"summary": "Barriers for holes were compared with 18 photoemission values from three groups, mostly of simple oxides on GaN. A change of insulator within one group's values was 0.63 eV off, against 1.03 eV for predicting no change, but among the metal oxides alone it was hardly better than predicting no change. Barriers for electrons failed the same check (1.6 eV off, no better than no change), and oxynitrides, the interface's own dipole and the other properties are unchecked.", "properties": {"barrier for holes": {"bar": "missed, with an error in a change of 0.63 eV, where 0.5 was allowed and predicting no change gives 1.03", "least_change_taken_as_resolved": "0.65 eV"}}, "failed": {"barrier for electrons": "an error in a change of 1.63 eV, against a bar of 0.50 and 1.60 for predicting no change"}}, "known_limit": "Against 12 measured cases on GaN and SiC, ten of this method's conduction edges were within about 0.8 eV, as often high as low. MgO's was about 3 eV too low, and that of an oxide of Al and Ti 1.5 eV too high. So a change in the barrier for electrons between insulators was no better than predicting none.", "caveats": ["By our own rule, a cell is partly crystallised if its cations' strongest Bragg peak is over half a perfect crystal's. Glassy ones have 0.15 to 0.4 of it, and some lie between.", "The hybrid's gaps of these glasses can miss those of real films by about 2 eV either way. Silica's is 9.9 eV against a measured 8.9 (Afanas'ev and Stesmans, 2000), and MgO's barriers on GaN are 2.3 eV for holes and 0.1 for electrons, against a measured 1.2 and 2.8 (Supardan and colleagues, 2019)."], "quench_ps": 13.8, "partly_crystallised": false, "strongest_bragg_peak_of_the_cations": 0.331, "barriers_ev": {"electrons": 1.126, "holes": 1.138}, "r2scan_gap_at_one_k_point_ev": 2.38, "largest_force_left_ev_angstrom": 0.04, "structure_from_learned_potential": {"lattice_angstrom": [[9.567, 5.524, 0.0], [-9.567, 5.524, 0.0], [0.0, 0.0, 45.611]], "sites_fractional": [["Ga", 0.9933, 0.4951, 0.6152], ["Ga", 0.16, 0.8304, 0.6062], ["Ga", 0.9946, 0.0027, 0.616], ["Ga", 0.1598, 0.3274, 0.618], ["Ga", 0.3303, 0.6646, 0.6167], ["Ga", 0.3276, 0.1614, 0.6155], ["Ga", 0.4956, 0.4975, 0.615], ["Ga", 0.6674, 0.831, 0.6161], ["Ga", 0.4951, 0.9934, 0.615], ["Ga", 0.662, 0.3314, 0.6137], ["Ga", 0.8266, 0.6575, 0.6125], ["Ga", 0.8233, 0.1642, 0.6172], ["N", 0.1635, 0.664, 0.6012], ["N", 0.3291, 0.9969, 0.6003], ["N", 0.1627, 0.1644, 0.6017], ["N", 0.3249, 0.4962, 0.6021], ["N", 0.4977, 0.8277, 0.6017], ["N", 0.4923, 0.3288, 0.601], ["N", 0.6621, 0.6629, 0.6003], ["N", 0.8292, 0.0001, 0.6015], ["N", 0.6584, 0.1614, 0.6007], ["N", 0.8306, 0.4943, 0.5991], ["N", 0.9943, 0.8342, 0.6009], ["N", 0.9947, 0.3283, 0.6022], ["Ga", 0.1667, 0.6639, 0.5575], ["Ga", 0.3353, 0.0021, 0.5572], ["Ga", 0.1662, 0.1671, 0.5588], ["Ga", 0.3318, 0.4989, 0.5591], ["Ga", 0.5, 0.8324, 0.5588], ["Ga", 0.4993, 0.3332, 0.5583], ["Ga", 0.6651, 0.6663, 0.558], ["Ga", 0.8325, 0.0005, 0.5588], ["Ga", 0.6667, 0.1662, 0.5584], ["Ga", 0.8332, 0.4987, 0.5574], ["Ga", 0.9973, 0.8341, 0.5572], ["Ga", 0.9994, 0.3317, 0.5592], ["N", 0.0, 0.5, 0.5442], ["N", 0.1667, 0.8333, 0.5442], ["N", 0.0, 0.0, 0.5442], ["N", 0.1667, 0.3333, 0.5442], ["N", 0.3333, 0.6667, 0.5442], ["N", 0.3333, 0.1667, 0.5442], ["N", 0.5, 0.5, 0.5442], ["N", 0.6667, 0.8333, 0.5442], ["N", 0.5, 0.0, 0.5442], ["N", 0.6667, 0.3333, 0.5442], ["N", 0.8333, 0.6667, 0.5442], ["N", 0.8333, 0.1667, 0.5442], ["Ga", 0.0, 0.5, 0.5013], ["Ga", 0.1667, 0.8333, 0.5013], ["Ga", 0.0, 0.0, 0.5013], ["Ga", 0.1667, 0.3333, 0.5013], ["Ga", 0.3333, 0.6667, 0.5013], ["Ga", 0.3333, 0.1667, 0.5013], ["Ga", 0.5, 0.5, 0.5013], ["Ga", 0.6667, 0.8333, 0.5013], ["Ga", 0.5, 0.0, 0.5013], ["Ga", 0.6667, 0.3333, 0.5013], ["Ga", 0.8333, 0.6667, 0.5013], ["Ga", 0.8333, 0.1667, 0.5013], ["N", 0.1667, 0.6667, 0.4872], ["N", 0.3333, 1.0, 0.4872], ["N", 0.1667, 0.1667, 0.4872], ["N", 0.3333, 0.5, 0.4872], ["N", 0.5, 0.8333, 0.4872], ["N", 0.5, 0.3333, 0.4872], ["N", 0.6667, 0.6667, 0.4872], ["N", 0.8333, 1.0, 0.4872], ["N", 0.6667, 0.1667, 0.4872], ["N", 0.8333, 0.5, 0.4872], ["N", 0.0, 0.8333, 0.4872], ["N", 1.0, 0.3333, 0.4872], ["Ga", 0.1667, 0.6667, 0.4443], ["Ga", 0.3333, 1.0, 0.4443], ["Ga", 0.1667, 0.1667, 0.4443], ["Ga", 0.3333, 0.5, 0.4443], ["Ga", 0.5, 0.8333, 0.4443], ["Ga", 0.5, 0.3333, 0.4443], ["Ga", 0.6667, 0.6667, 0.4443], ["Ga", 0.8333, 1.0, 0.4443], ["Ga", 0.6667, 0.1667, 0.4443], ["Ga", 0.8333, 0.5, 0.4443], ["Ga", 0.0, 0.8333, 0.4443], ["Ga", 1.0, 0.3333, 0.4443], ["N", 0.0, 0.5, 0.4303], ["N", 0.1667, 0.8333, 0.4303], ["N", 0.0, 0.0, 0.4303], ["N", 0.1667, 0.3333, 0.4303], ["N", 0.3333, 0.6667, 0.4303], ["N", 0.3333, 0.1667, 0.4303], ["N", 0.5, 0.5, 0.4303], ["N", 0.6667, 0.8333, 0.4303], ["N", 0.5, 0.0, 0.4303], ["N", 0.6667, 0.3333, 0.4303], ["N", 0.8333, 0.6667, 0.4303], ["N", 0.8333, 0.1667, 0.4303], ["Ga", 0.0, 0.5, 0.3874], ["Ga", 0.1667, 0.8333, 0.3874], ["Ga", 0.0, 0.0, 0.3874], ["Ga", 0.1667, 0.3333, 0.3874], ["Ga", 0.3333, 0.6667, 0.3874], ["Ga", 0.3333, 0.1667, 0.3874], ["Ga", 0.5, 0.5, 0.3874], ["Ga", 0.6667, 0.8333, 0.3874], ["Ga", 0.5, 0.0, 0.3874], ["Ga", 0.6667, 0.3333, 0.3874], ["Ga", 0.8333, 0.6667, 0.3874], ["Ga", 0.8333, 0.1667, 0.3874], ["N", 0.1667, 0.6667, 0.3734], ["N", 0.3333, 1.0, 0.3734], ["N", 0.1667, 0.1667, 0.3734], ["N", 0.3333, 0.5, 0.3734], ["N", 0.5, 0.8333, 0.3734], ["N", 0.5, 0.3333, 0.3734], ["N", 0.6667, 0.6667, 0.3734], ["N", 0.8333, 1.0, 0.3734], ["N", 0.6667, 0.1667, 0.3734], ["N", 0.8333, 0.5, 0.3734], ["N", 0.0, 0.8333, 0.3734], ["N", 1.0, 0.3333, 0.3734], ["H", 0.3333, 1.0, 0.351], ["H", 0.1667, 0.1667, 0.351], ["H", 0.3333, 0.5, 0.351], ["H", 0.5, 0.8333, 0.351], ["H", 0.6667, 0.6667, 0.351], ["H", 0.6667, 0.1667, 0.351], ["H", 0.8333, 0.5, 0.351], ["H", 0.0, 0.8333, 0.351], ["H", 1.0, 0.3333, 0.351], ["Ga", 0.0044, 0.5047, 0.9987], ["Ga", 0.1746, 0.8353, 0.9983], ["Ga", 0.0069, 0.0035, 0.0097], ["Ga", 0.1725, 0.3368, 0.0037], ["Ga", 0.3376, 0.6706, 0.0007], ["Ga", 0.3389, 0.1697, 0.9987], ["Ga", 0.5065, 0.5089, 0.9986], ["Ga", 0.6689, 0.8361, 0.9992], ["Ga", 0.5079, 0.0076, 0.9991], ["Ga", 0.6729, 0.3471, 0.9981], ["Ga", 0.8423, 0.6815, 0.9986], ["Ga", 0.8371, 0.1696, 0.9995], ["N", 0.1697, 0.6692, 0.0142], ["N", 0.3381, 0.0036, 0.0134], ["N", 0.1744, 0.1688, 0.0161], ["N", 0.3403, 0.5048, 0.0149], ["N", 0.5058, 0.8404, 0.014], ["N", 0.503, 0.3393, 0.0129], ["N", 0.6715, 0.6723, 0.0139], ["N", 0.8374, 0.0026, 0.0143], ["N", 0.6739, 0.1775, 0.0133], ["N", 0.8403, 0.5115, 0.0129], ["N", 0.0108, 0.8382, 0.0149], ["N", 0.0023, 0.3362, 0.0143], ["Ga", 0.1671, 0.6668, 0.0566], ["Ga", 0.3338, 0.0002, 0.0562], ["Ga", 0.1701, 0.1686, 0.0587], ["Ga", 0.3357, 0.5017, 0.0572], ["Ga", 0.5007, 0.8347, 0.0566], ["Ga", 0.5008, 0.3344, 0.056], ["Ga", 0.667, 0.6669, 0.0565], ["Ga", 0.8312, 0.0001, 0.0578], ["Ga", 0.6671, 0.1685, 0.0562], ["Ga", 0.8344, 0.5013, 0.056], ["Ga", 0.0013, 0.8309, 0.0579], ["Ga", 0.9995, 0.334, 0.0569], ["N", 0.0, 0.5, 0.071], ["N", 0.1667, 0.8333, 0.071], ["N", 0.0, 0.0, 0.071], ["N", 0.1667, 0.3333, 0.071], ["N", 0.3333, 0.6667, 0.071], ["N", 0.3333, 0.1667, 0.071], ["N", 0.5, 0.5, 0.071], ["N", 0.6667, 0.8333, 0.071], ["N", 0.5, 0.0, 0.071], ["N", 0.6667, 0.3333, 0.071], ["N", 0.8333, 0.6667, 0.071], ["N", 0.8333, 0.1667, 0.071], ["Ga", 0.0, 0.5, 0.1139], ["Ga", 0.1667, 0.8333, 0.1139], ["Ga", 0.0, 0.0, 0.1139], ["Ga", 0.1667, 0.3333, 0.1139], ["Ga", 0.3333, 0.6667, 0.1139], ["Ga", 0.3333, 0.1667, 0.1139], ["Ga", 0.5, 0.5, 0.1139], ["Ga", 0.6667, 0.8333, 0.1139], ["Ga", 0.5, 0.0, 0.1139], ["Ga", 0.6667, 0.3333, 0.1139], ["Ga", 0.8333, 0.6667, 0.1139], ["Ga", 0.8333, 0.1667, 0.1139], ["N", 0.1667, 0.6667, 0.1279], ["N", 0.3333, 1.0, 0.1279], ["N", 0.1667, 0.1667, 0.1279], ["N", 0.3333, 0.5, 0.1279], ["N", 0.5, 0.8333, 0.1279], ["N", 0.5, 0.3333, 0.1279], ["N", 0.6667, 0.6667, 0.1279], ["N", 0.8333, 1.0, 0.1279], ["N", 0.6667, 0.1667, 0.1279], ["N", 0.8333, 0.5, 0.1279], ["N", 0.0, 0.8333, 0.1279], ["N", 1.0, 0.3333, 0.1279], ["Ga", 0.1667, 0.6667, 0.1708], ["Ga", 0.3333, 1.0, 0.1708], ["Ga", 0.1667, 0.1667, 0.1708], ["Ga", 0.3333, 0.5, 0.1708], ["Ga", 0.5, 0.8333, 0.1708], ["Ga", 0.5, 0.3333, 0.1708], ["Ga", 0.6667, 0.6667, 0.1708], ["Ga", 0.8333, 1.0, 0.1708], ["Ga", 0.6667, 0.1667, 0.1708], ["Ga", 0.8333, 0.5, 0.1708], ["Ga", 0.0, 0.8333, 0.1708], ["Ga", 1.0, 0.3333, 0.1708], ["N", 0.0, 0.5, 0.1849], ["N", 0.1667, 0.8333, 0.1849], ["N", 0.0, 0.0, 0.1849], ["N", 0.1667, 0.3333, 0.1849], ["N", 0.3333, 0.6667, 0.1849], ["N", 0.3333, 0.1667, 0.1849], ["N", 0.5, 0.5, 0.1849], ["N", 0.6667, 0.8333, 0.1849], ["N", 0.5, 0.0, 0.1849], ["N", 0.6667, 0.3333, 0.1849], ["N", 0.8333, 0.6667, 0.1849], ["N", 0.8333, 0.1667, 0.1849], ["Ga", 0.0, 0.5, 0.2278], ["Ga", 0.1667, 0.8333, 0.2278], ["Ga", 0.0, 0.0, 0.2278], ["Ga", 0.1667, 0.3333, 0.2278], ["Ga", 0.3333, 0.6667, 0.2278], ["Ga", 0.3333, 0.1667, 0.2278], ["Ga", 0.5, 0.5, 0.2278], ["Ga", 0.6667, 0.8333, 0.2278], ["Ga", 0.5, 0.0, 0.2278], ["Ga", 0.6667, 0.3333, 0.2278], ["Ga", 0.8333, 0.6667, 0.2278], ["Ga", 0.8333, 0.1667, 0.2278], ["N", 0.1667, 0.6667, 0.2418], ["N", 0.3333, 1.0, 0.2418], ["N", 0.1667, 0.1667, 0.2418], ["N", 0.3333, 0.5, 0.2418], ["N", 0.5, 0.8333, 0.2418], ["N", 0.5, 0.3333, 0.2418], ["N", 0.6667, 0.6667, 0.2418], ["N", 0.8333, 1.0, 0.2418], ["N", 0.6667, 0.1667, 0.2418], ["N", 0.8333, 0.5, 0.2418], ["N", 0.0, 0.8333, 0.2418], ["N", 1.0, 0.3333, 0.2418], ["H", 0.3333, 1.0, 0.2642], ["H", 0.1667, 0.1667, 0.2642], ["H", 0.3333, 0.5, 0.2642], ["H", 0.5, 0.8333, 0.2642], ["H", 0.6667, 0.6667, 0.2642], ["H", 0.6667, 0.1667, 0.2642], ["H", 0.8333, 0.5, 0.2642], ["H", 0.0, 0.8333, 0.2642], ["H", 1.0, 0.3333, 0.2642], ["O", 0.1807, 0.1476, 0.7161], ["O", 0.4081, 0.5177, 0.8363], ["Y", 0.8635, 0.6216, 0.801], ["Y", 0.0284, 0.699, 0.7344], ["O", 0.3914, 0.8271, 0.9075], ["Y", 0.6489, 0.2479, 0.8091], ["O", 0.68, 0.8508, 0.9592], ["Y", 0.9022, 0.1565, 0.8743], ["O", 0.1974, 0.6611, 0.7159], ["O", 0.8673, 0.2937, 0.9042], ["Zn", 0.1474, 0.0262, 0.679], ["Y", 0.856, 0.3472, 0.743], ["O", 0.1539, 0.907, 0.7554], ["O", 0.1488, 0.3103, 0.659], ["O", 0.0655, 0.6431, 0.89], ["O", 0.1768, 0.3052, 0.9651], ["O", 0.4175, 0.0013, 0.7136], ["O", 0.6842, 0.8201, 0.656], ["O", 0.0001, 0.5031, 0.6552], ["Y", 0.7401, 0.8133, 0.8675], ["O", 0.8594, 0.4538, 0.826], ["O", 0.0293, 0.1549, 0.9101], ["O", 0.738, 0.4795, 0.8911], ["O", 0.6681, 0.6572, 0.7089], ["O", 0.0193, 0.4988, 0.9586], ["Y", 0.849, 0.7962, 0.6802], ["O", 0.0456, 0.3678, 0.8507], ["Y", 0.7211, 0.7975, 0.7493], ["Y", 0.2469, 0.3996, 0.8685], ["Y", 0.365, 0.1556, 0.8642], ["O", 0.7277, 0.1505, 0.8441], ["O", 0.6037, 0.8618, 0.8405], ["O", 0.0864, 0.8365, 0.691], ["Y", 0.5882, 0.4904, 0.8623], ["O", 0.8796, 0.9503, 0.717], ["O", 0.8457, 0.2379, 0.7859], ["O", 0.905, 0.0024, 0.8434], ["Y", 0.687, 0.2109, 0.9343], ["Y", 0.5366, 0.975, 0.8717], ["O", 0.2189, 0.9954, 0.8933], ["O", 0.4793, 0.4978, 0.6549], ["Zn", 0.1988, 0.3165, 0.7388], ["Y", 0.0743, 0.0244, 0.8138], ["O", 0.3314, 0.7382, 0.7876], ["Y", 0.0536, 0.8175, 0.8755], ["Y", 0.0327, 0.325, 0.9375], ["O", 0.9849, 0.0043, 0.657], ["O", 0.5196, 0.3206, 0.8304], ["Y", 0.7238, 0.5792, 0.9317], ["Y", 0.9013, 0.4508, 0.8725], ["Y", 0.3535, 0.1253, 0.7443], ["Y", 0.3448, 0.3502, 0.9358], ["Y", 0.324, 0.614, 0.748], ["Zn", 0.0357, 0.9927, 0.7448], ["Y", 0.1861, 0.6615, 0.9309], ["Y", 0.1438, 0.482, 0.6834], ["Y", 0.5084, 0.6758, 0.6827], ["O", 0.3277, 0.4829, 0.7092], ["Y", 0.5974, 0.1619, 0.6812], ["O", 0.3205, 0.6703, 0.658], ["Y", 0.921, 0.1359, 0.6895], ["O", 0.6636, 0.3396, 0.6534], ["O", 0.5952, 0.6415, 0.8983], ["O", 0.8426, 0.1578, 0.9592], ["Zn", 0.8289, 0.4887, 0.6717], ["O", 0.2128, 0.2147, 0.8407], ["O", 0.8408, 0.6927, 0.7579], ["O", 0.4653, 0.9771, 0.6545], ["O", 0.3399, 0.1712, 0.9581], ["O", 0.7044, 0.3959, 0.7723], ["O", 0.688, 0.3817, 0.9577], ["Y", 0.3656, 0.3241, 0.6833], ["O", 0.2745, 0.119, 0.7918], ["O", 0.7373, 0.665, 0.8335], ["O", 0.6353, 0.8951, 0.7786], ["O", 0.188, 0.8286, 0.958], ["O", 0.5167, 0.2871, 0.7085], ["O", 0.0284, 0.3235, 0.719], ["O", 0.2361, 0.4761, 0.9127], ["O", 0.3963, 0.3412, 0.8894], ["O", 0.3139, 0.1392, 0.6561], ["O", 0.5218, 0.1361, 0.899], ["O", 0.7232, 0.9642, 0.899], ["Y", 0.3455, 0.0042, 0.9323], ["O", 0.7947, 0.1584, 0.657], ["Y", 0.5094, 0.7377, 0.9296], ["Y", 0.7817, 0.0354, 0.8087], ["O", 0.7313, 0.1484, 0.7176], ["O", 0.5246, 0.0365, 0.9595], ["O", 0.8891, 0.8188, 0.9006], ["O", 0.8441, 0.5, 0.714], ["O", 0.5315, 0.6062, 0.771], ["Y", 0.875, 0.9578, 0.9337], ["Y", 0.5649, 0.9848, 0.7437], ["Y", 0.4929, 0.7062, 0.8084], ["O", 0.8638, 0.7433, 0.9605], ["O", 0.5208, 0.5266, 0.9572], ["O", 0.4032, 0.0019, 0.8396], ["O", 0.2023, 0.4071, 0.7774], ["O", 0.491, 0.0758, 0.7763], ["O", 0.345, 0.6669, 0.9612], ["Y", 0.0318, 0.4183, 0.8038], ["O", 0.3973, 0.3364, 0.7534], ["Y", 0.3636, 0.3479, 0.8], ["O", 0.9287, 0.9951, 0.7792], ["Y", 0.2902, 0.8386, 0.6836], ["Y", 0.2907, 0.9102, 0.7993], ["Y", 0.6224, 0.475, 0.7384], ["O", 0.8395, 0.6459, 0.6514], ["O", 0.0704, 0.8255, 0.8245], ["O", 0.0105, 0.5534, 0.7709], ["O", 0.506, 0.7848, 0.7236]]}, "structure_after_r2scan": {"lattice_angstrom": [[9.567, 5.524, 0.0], [-9.567, 5.524, 0.0], [0.0, 0.0, 45.611]], "sites_fractional": [["Ga", 0.9924, 0.4938, 0.6152], ["Ga", 0.1596, 0.8298, 0.6065], ["Ga", 0.9932, 0.0009, 0.6162], ["Ga", 0.1586, 0.3258, 0.6178], ["Ga", 0.3289, 0.6629, 0.6168], ["Ga", 0.3263, 0.1598, 0.6155], ["Ga", 0.4941, 0.4958, 0.6153], ["Ga", 0.6662, 0.8295, 0.6164], ["Ga", 0.4937, 0.9919, 0.6154], ["Ga", 0.6604, 0.3297, 0.6139], ["Ga", 0.8257, 0.6559, 0.6127], ["Ga", 0.8222, 0.163, 0.6174], ["N", 0.1626, 0.663, 0.6012], ["N", 0.3288, 0.9962, 0.6002], ["N", 0.1614, 0.1627, 0.6016], ["N", 0.3241, 0.4951, 0.6021], ["N", 0.4968, 0.8266, 0.602], ["N", 0.4913, 0.3277, 0.6011], ["N", 0.6611, 0.6616, 0.6005], ["N", 0.8279, 0.9988, 0.6017], ["N", 0.6573, 0.1601, 0.6009], ["N", 0.8293, 0.4927, 0.5992], ["N", 0.9931, 0.8326, 0.6009], ["N", 0.9937, 0.327, 0.6021], ["Ga", 0.1666, 0.6639, 0.5576], ["Ga", 0.3354, 0.0021, 0.5573], ["Ga", 0.166, 0.167, 0.5589], ["Ga", 0.3316, 0.4988, 0.5592], ["Ga", 0.5001, 0.8323, 0.559], ["Ga", 0.4991, 0.3332, 0.5585], ["Ga", 0.665, 0.6661, 0.5583], ["Ga", 0.8322, 0.0003, 0.559], ["Ga", 0.6664, 0.166, 0.5585], ["Ga", 0.8329, 0.4985, 0.5575], ["Ga", 0.9972, 0.8341, 0.5574], ["Ga", 0.9992, 0.3314, 0.5593], ["N", 0.0, 0.5, 0.5442], ["N", 0.1667, 0.8333, 0.5442], ["N", 0.0, 0.0, 0.5442], ["N", 0.1667, 0.3333, 0.5442], ["N", 0.3333, 0.6667, 0.5442], ["N", 0.3333, 0.1667, 0.5442], ["N", 0.5, 0.5, 0.5442], ["N", 0.6667, 0.8333, 0.5442], ["N", 0.5, 0.0, 0.5442], ["N", 0.6667, 0.3333, 0.5442], ["N", 0.8333, 0.6667, 0.5442], ["N", 0.8333, 0.1667, 0.5442], ["Ga", 0.0, 0.5, 0.5013], ["Ga", 0.1667, 0.8333, 0.5013], ["Ga", 0.0, 0.0, 0.5013], ["Ga", 0.1667, 0.3333, 0.5013], ["Ga", 0.3333, 0.6667, 0.5013], ["Ga", 0.3333, 0.1667, 0.5013], ["Ga", 0.5, 0.5, 0.5013], ["Ga", 0.6667, 0.8333, 0.5013], ["Ga", 0.5, 0.0, 0.5013], ["Ga", 0.6667, 0.3333, 0.5013], ["Ga", 0.8333, 0.6667, 0.5013], ["Ga", 0.8333, 0.1667, 0.5013], ["N", 0.1667, 0.6667, 0.4872], ["N", 0.3333, 1.0, 0.4872], ["N", 0.1667, 0.1667, 0.4872], ["N", 0.3333, 0.5, 0.4872], ["N", 0.5, 0.8333, 0.4872], ["N", 0.5, 0.3333, 0.4872], ["N", 0.6667, 0.6667, 0.4872], ["N", 0.8333, 1.0, 0.4872], ["N", 0.6667, 0.1667, 0.4872], ["N", 0.8333, 0.5, 0.4872], ["N", 0.0, 0.8333, 0.4872], ["N", 1.0, 0.3333, 0.4872], ["Ga", 0.1667, 0.6667, 0.4443], ["Ga", 0.3333, 1.0, 0.4443], ["Ga", 0.1667, 0.1667, 0.4443], ["Ga", 0.3333, 0.5, 0.4443], ["Ga", 0.5, 0.8333, 0.4443], ["Ga", 0.5, 0.3333, 0.4443], ["Ga", 0.6667, 0.6667, 0.4443], ["Ga", 0.8333, 1.0, 0.4443], ["Ga", 0.6667, 0.1667, 0.4443], ["Ga", 0.8333, 0.5, 0.4443], ["Ga", 0.0, 0.8333, 0.4443], ["Ga", 1.0, 0.3333, 0.4443], ["N", 0.0, 0.5, 0.4303], ["N", 0.1667, 0.8333, 0.4303], ["N", 0.0, 0.0, 0.4303], ["N", 0.1667, 0.3333, 0.4303], ["N", 0.3333, 0.6667, 0.4303], ["N", 0.3333, 0.1667, 0.4303], ["N", 0.5, 0.5, 0.4303], ["N", 0.6667, 0.8333, 0.4303], ["N", 0.5, 0.0, 0.4303], ["N", 0.6667, 0.3333, 0.4303], ["N", 0.8333, 0.6667, 0.4303], ["N", 0.8333, 0.1667, 0.4303], ["Ga", 0.0, 0.5, 0.3874], ["Ga", 0.1667, 0.8333, 0.3874], ["Ga", 0.0, 0.0, 0.3874], ["Ga", 0.1667, 0.3333, 0.3874], ["Ga", 0.3333, 0.6667, 0.3874], ["Ga", 0.3333, 0.1667, 0.3874], ["Ga", 0.5, 0.5, 0.3874], ["Ga", 0.6667, 0.8333, 0.3874], ["Ga", 0.5, 0.0, 0.3874], ["Ga", 0.6667, 0.3333, 0.3874], ["Ga", 0.8333, 0.6667, 0.3874], ["Ga", 0.8333, 0.1667, 0.3874], ["N", 0.1667, 0.6667, 0.3734], ["N", 0.3333, 1.0, 0.3734], ["N", 0.1667, 0.1667, 0.3734], ["N", 0.3333, 0.5, 0.3734], ["N", 0.5, 0.8333, 0.3734], ["N", 0.5, 0.3333, 0.3734], ["N", 0.6667, 0.6667, 0.3734], ["N", 0.8333, 1.0, 0.3734], ["N", 0.6667, 0.1667, 0.3734], ["N", 0.8333, 0.5, 0.3734], ["N", 0.0, 0.8333, 0.3734], ["N", 1.0, 0.3333, 0.3734], ["H", 0.3333, 1.0, 0.351], ["H", 0.1667, 0.1667, 0.351], ["H", 0.3333, 0.5, 0.351], ["H", 0.5, 0.8333, 0.351], ["H", 0.6667, 0.6667, 0.351], ["H", 0.6667, 0.1667, 0.351], ["H", 0.8333, 0.5, 0.351], ["H", 0.0, 0.8333, 0.351], ["H", 1.0, 0.3333, 0.351], ["Ga", 0.0051, 0.5038, 0.9986], ["Ga", 0.1742, 0.8336, 0.9981], ["Ga", 0.008, 0.0042, 0.0096], ["Ga", 0.172, 0.3359, 0.0034], ["Ga", 0.3383, 0.6697, 0.0001], ["Ga", 0.3393, 0.1693, 0.9984], ["Ga", 0.5073, 0.5076, 0.9991], ["Ga", 0.6698, 0.8355, 0.9995], ["Ga", 0.5069, 0.0062, 0.9987], ["Ga", 0.6735, 0.3464, 0.9983], ["Ga", 0.8428, 0.6811, 0.9987], ["Ga", 0.8358, 0.1693, 0.9999], ["N", 0.1709, 0.6685, 0.014], ["N", 0.3378, 0.0027, 0.0131], ["N", 0.1758, 0.1693, 0.0161], ["N", 0.3405, 0.5043, 0.0146], ["N", 0.506, 0.8396, 0.0138], ["N", 0.5036, 0.3382, 0.0131], ["N", 0.6723, 0.6718, 0.0142], ["N", 0.838, 0.0027, 0.0144], ["N", 0.6722, 0.1762, 0.0133], ["N", 0.8413, 0.5112, 0.0129], ["N", 0.0113, 0.8382, 0.0148], ["N", 0.0025, 0.3356, 0.0144], ["Ga", 0.167, 0.6666, 0.0564], ["Ga", 0.3338, 0.0002, 0.0559], ["Ga", 0.1704, 0.1689, 0.0585], ["Ga", 0.3356, 0.5018, 0.057], ["Ga", 0.5003, 0.8345, 0.0564], ["Ga", 0.5008, 0.3342, 0.056], ["Ga", 0.667, 0.6668, 0.0565], ["Ga", 0.8313, 0.0002, 0.0577], ["Ga", 0.6666, 0.1683, 0.0561], ["Ga", 0.8344, 0.5012, 0.0559], ["Ga", 0.0015, 0.8308, 0.0577], ["Ga", 0.9996, 0.3342, 0.0568], ["N", 0.0, 0.5, 0.071], ["N", 0.1667, 0.8333, 0.071], ["N", 0.0, 0.0, 0.071], ["N", 0.1667, 0.3333, 0.071], ["N", 0.3333, 0.6667, 0.071], ["N", 0.3333, 0.1667, 0.071], ["N", 0.5, 0.5, 0.071], ["N", 0.6667, 0.8333, 0.071], ["N", 0.5, 0.0, 0.071], ["N", 0.6667, 0.3333, 0.071], ["N", 0.8333, 0.6667, 0.071], ["N", 0.8333, 0.1667, 0.071], ["Ga", 0.0, 0.5, 0.1139], ["Ga", 0.1667, 0.8333, 0.1139], ["Ga", 0.0, 0.0, 0.1139], ["Ga", 0.1667, 0.3333, 0.1139], ["Ga", 0.3333, 0.6667, 0.1139], ["Ga", 0.3333, 0.1667, 0.1139], ["Ga", 0.5, 0.5, 0.1139], ["Ga", 0.6667, 0.8333, 0.1139], ["Ga", 0.5, 0.0, 0.1139], ["Ga", 0.6667, 0.3333, 0.1139], ["Ga", 0.8333, 0.6667, 0.1139], ["Ga", 0.8333, 0.1667, 0.1139], ["N", 0.1667, 0.6667, 0.1279], ["N", 0.3333, 1.0, 0.1279], ["N", 0.1667, 0.1667, 0.1279], ["N", 0.3333, 0.5, 0.1279], ["N", 0.5, 0.8333, 0.1279], ["N", 0.5, 0.3333, 0.1279], ["N", 0.6667, 0.6667, 0.1279], ["N", 0.8333, 1.0, 0.1279], ["N", 0.6667, 0.1667, 0.1279], ["N", 0.8333, 0.5, 0.1279], ["N", 0.0, 0.8333, 0.1279], ["N", 1.0, 0.3333, 0.1279], ["Ga", 0.1667, 0.6667, 0.1708], ["Ga", 0.3333, 1.0, 0.1708], ["Ga", 0.1667, 0.1667, 0.1708], ["Ga", 0.3333, 0.5, 0.1708], ["Ga", 0.5, 0.8333, 0.1708], ["Ga", 0.5, 0.3333, 0.1708], ["Ga", 0.6667, 0.6667, 0.1708], ["Ga", 0.8333, 1.0, 0.1708], ["Ga", 0.6667, 0.1667, 0.1708], ["Ga", 0.8333, 0.5, 0.1708], ["Ga", 0.0, 0.8333, 0.1708], ["Ga", 1.0, 0.3333, 0.1708], ["N", 0.0, 0.5, 0.1849], ["N", 0.1667, 0.8333, 0.1849], ["N", 0.0, 0.0, 0.1849], ["N", 0.1667, 0.3333, 0.1849], ["N", 0.3333, 0.6667, 0.1849], ["N", 0.3333, 0.1667, 0.1849], ["N", 0.5, 0.5, 0.1849], ["N", 0.6667, 0.8333, 0.1849], ["N", 0.5, 0.0, 0.1849], ["N", 0.6667, 0.3333, 0.1849], ["N", 0.8333, 0.6667, 0.1849], ["N", 0.8333, 0.1667, 0.1849], ["Ga", 0.0, 0.5, 0.2278], ["Ga", 0.1667, 0.8333, 0.2278], ["Ga", 0.0, 0.0, 0.2278], ["Ga", 0.1667, 0.3333, 0.2278], ["Ga", 0.3333, 0.6667, 0.2278], ["Ga", 0.3333, 0.1667, 0.2278], ["Ga", 0.5, 0.5, 0.2278], ["Ga", 0.6667, 0.8333, 0.2278], ["Ga", 0.5, 0.0, 0.2278], ["Ga", 0.6667, 0.3333, 0.2278], ["Ga", 0.8333, 0.6667, 0.2278], ["Ga", 0.8333, 0.1667, 0.2278], ["N", 0.1667, 0.6667, 0.2418], ["N", 0.3333, 1.0, 0.2418], ["N", 0.1667, 0.1667, 0.2418], ["N", 0.3333, 0.5, 0.2418], ["N", 0.5, 0.8333, 0.2418], ["N", 0.5, 0.3333, 0.2418], ["N", 0.6667, 0.6667, 0.2418], ["N", 0.8333, 1.0, 0.2418], ["N", 0.6667, 0.1667, 0.2418], ["N", 0.8333, 0.5, 0.2418], ["N", 0.0, 0.8333, 0.2418], ["N", 1.0, 0.3333, 0.2418], ["H", 0.3333, 1.0, 0.2642], ["H", 0.1667, 0.1667, 0.2642], ["H", 0.3333, 0.5, 0.2642], ["H", 0.5, 0.8333, 0.2642], ["H", 0.6667, 0.6667, 0.2642], ["H", 0.6667, 0.1667, 0.2642], ["H", 0.8333, 0.5, 0.2642], ["H", 0.0, 0.8333, 0.2642], ["H", 1.0, 0.3333, 0.2642], ["O", 0.1727, 0.1384, 0.7156], ["O", 0.397, 0.5054, 0.8367], ["Y", 0.8503, 0.6092, 0.8007], ["Y", 0.0197, 0.6896, 0.7345], ["O", 0.3839, 0.8214, 0.907], ["Y", 0.6408, 0.2401, 0.8092], ["O", 0.6816, 0.8484, 0.9596], ["Y", 0.8906, 0.1432, 0.8745], ["O", 0.1903, 0.6524, 0.7162], ["O", 0.8561, 0.2808, 0.9041], ["Zn", 0.1433, 0.019, 0.6786], ["Y", 0.8498, 0.3391, 0.743], ["O", 0.1457, 0.8982, 0.7551], ["O", 0.1471, 0.3075, 0.6587], ["O", 0.0543, 0.6305, 0.8899], ["O", 0.1695, 0.2995, 0.9649], ["O", 0.4121, 0.9959, 0.714], ["O", 0.6798, 0.8157, 0.6564], ["O", 0.9973, 0.4993, 0.655], ["Y", 0.7281, 0.8007, 0.8675], ["O", 0.8517, 0.4444, 0.8261], ["O", 0.0183, 0.1423, 0.9103], ["O", 0.7261, 0.4653, 0.892], ["O", 0.6612, 0.6499, 0.709], ["O", 0.0194, 0.4944, 0.9587], ["Y", 0.8433, 0.7899, 0.6805], ["O", 0.0322, 0.3532, 0.8508], ["Y", 0.712, 0.7895, 0.7494], ["Y", 0.234, 0.3865, 0.8685], ["Y", 0.3511, 0.1426, 0.8642], ["O", 0.7161, 0.1395, 0.8445], ["O", 0.593, 0.8508, 0.8407], ["O", 0.0828, 0.8296, 0.6909], ["Y", 0.5757, 0.4769, 0.8634], ["O", 0.8708, 0.9428, 0.717], ["O", 0.8361, 0.2297, 0.7862], ["O", 0.8931, 0.9894, 0.8433], ["Y", 0.6764, 0.2051, 0.9339], ["Y", 0.5252, 0.9662, 0.8712], ["O", 0.2047, 0.9797, 0.893], ["O", 0.4743, 0.4922, 0.655], ["Zn", 0.1921, 0.3073, 0.7389], ["Y", 0.0626, 0.0115, 0.8134], ["O", 0.319, 0.7236, 0.7884], ["Y", 0.0414, 0.8028, 0.8745], ["Y", 0.0218, 0.3149, 0.9374], ["O", 0.9804, 0.9983, 0.6571], ["O", 0.5082, 0.308, 0.8312], ["Y", 0.7199, 0.5743, 0.932], ["Y", 0.8893, 0.4377, 0.8726], ["Y", 0.3448, 0.1163, 0.7445], ["Y", 0.3409, 0.3535, 0.9359], ["Y", 0.3172, 0.6052, 0.7483], ["Zn", 0.0265, 0.9827, 0.7443], ["Y", 0.1829, 0.6535, 0.9301], ["Y", 0.1381, 0.4755, 0.6835], ["Y", 0.5029, 0.6699, 0.6829], ["O", 0.3224, 0.4761, 0.7093], ["Y", 0.5909, 0.1579, 0.6817], ["O", 0.316, 0.6648, 0.658], ["Y", 0.9147, 0.1284, 0.6896], ["O", 0.6588, 0.3349, 0.6535], ["O", 0.5838, 0.6301, 0.899], ["O", 0.8321, 0.1571, 0.9598], ["Zn", 0.8255, 0.4834, 0.6717], ["O", 0.1999, 0.2025, 0.8406], ["O", 0.8326, 0.6854, 0.7577], ["O", 0.46, 0.9733, 0.6547], ["O", 0.3358, 0.1699, 0.9578], ["O", 0.6961, 0.3912, 0.7731], ["O", 0.6865, 0.3779, 0.958], ["Y", 0.3584, 0.318, 0.6833], ["O", 0.2657, 0.1071, 0.7924], ["O", 0.7269, 0.651, 0.8345], ["O", 0.6244, 0.8848, 0.7789], ["O", 0.1829, 0.8219, 0.9579], ["O", 0.5092, 0.2804, 0.709], ["O", 0.0217, 0.3159, 0.7189], ["O", 0.2225, 0.4658, 0.9124], ["O", 0.3818, 0.328, 0.8896], ["O", 0.3102, 0.1356, 0.6559], ["O", 0.5092, 0.127, 0.8985], ["O", 0.7118, 0.9495, 0.8996], ["Y", 0.3353, 0.9989, 0.932], ["O", 0.7925, 0.1558, 0.657], ["Y", 0.5127, 0.7456, 0.9293], ["Y", 0.7714, 0.0261, 0.8088], ["O", 0.7246, 0.1414, 0.7176], ["O", 0.5156, 0.0278, 0.9589], ["O", 0.877, 0.8023, 0.9004], ["O", 0.8374, 0.4915, 0.714], ["O", 0.5235, 0.598, 0.7708], ["Y", 0.8742, 0.9446, 0.9337], ["Y", 0.5589, 0.9789, 0.7439], ["Y", 0.4823, 0.6942, 0.8087], ["O", 0.8621, 0.7406, 0.9605], ["O", 0.5201, 0.5216, 0.958], ["O", 0.3879, 0.9877, 0.8398], ["O", 0.1923, 0.3974, 0.7775], ["O", 0.4826, 0.0675, 0.7764], ["O", 0.3457, 0.6649, 0.9606], ["Y", 0.0242, 0.4113, 0.8039], ["O", 0.3853, 0.3265, 0.7537], ["Y", 0.3516, 0.3349, 0.8007], ["O", 0.9185, 0.9853, 0.779], ["Y", 0.2861, 0.8316, 0.6844], ["Y", 0.2805, 0.8991, 0.7991], ["Y", 0.6126, 0.4673, 0.7389], ["O", 0.8368, 0.6419, 0.6515], ["O", 0.0591, 0.8134, 0.8239], ["O", 0.9998, 0.543, 0.7707], ["O", 0.4983, 0.7781, 0.7237]]}, "definitions": "The barrier for holes is the channel's valence edge less the insulator's, and that for electrons is the insulator's conduction edge less the channel's. By our own rule, the glass's valence edge passes over one filled level for every 20 anions, which in oxides usually puts it 0.2 to 0.7 eV under the highest, and with nitrogen can put it further. Its conduction edge passes over up to as many empty levels that are spread over fewer than ten atoms.", "run_times": ["r²SCAN and HSE06 on the channel's crystal (4 atoms): 11 s on 16 vCPUs (Intel Xeon).", "melt, quench and vibrations of the glass with PET-MAD, 6 runs (98 atoms): 1,544 to 2,130 s each on 4 vCPUs (AMD EPYC).", "r²SCAN relaxation of the glass in the DFT code, 6 runs (98 atoms): 142 to 667 s each on 16 vCPUs (Intel Xeon).", "levels of the glass in the DFT code, once with HSE06 and twice with dielectric-dependent PBE0, 6 runs (98 atoms): 354 to 741 s each on 16 vCPUs (Intel Xeon).", "melt and quench of the insulator on the channel with PET-MAD, 10 runs (280 atoms): 936 to 2,673 s each on 16 vCPUs (AMD EPYC, Intel Xeon).", "r²SCAN relaxation of the stack in the DFT code, 10 runs (370 atoms): 285 to 1,100 s each on 16 vCPUs (Intel Xeon)."]}